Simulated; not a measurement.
{"formula": "YCo2AsN", "space_group": "Cmcm", "property": "surface energy and work function", "of": {"face": "(1 1 2)", "termination": "CoAs, with YCo at 0.48 Å beneath it as cut"}, "method": {"name": "r²SCAN on a slab", "program": "dft", "known_error": "In our r²SCAN tests on four faces of Fe and Ni, work functions were 0.25 to 1.0 eV too low, and Fe's mean surface energy matched measurement; other magnets' are untested."}, "notes": ["The slab was started in the crystal's magnetic order, and no other was tried at the face.", "The surface stress is rough: in our test on one face of a metal, it went from 0.8 to 1.9 N/m with the mesh and the thickness.", "The moments are sizes, for each element's outermost atoms, however deep those lie. Each is within a sphere whose radius is about 0.4 of its atom's shortest bond, so a change in that bond at the face changes the value by that alone.", "The slab is bare and stoichiometric. A learned potential (PET-OMat) chose its cut and starting positions, from which r²SCAN relaxed it. A reconstruction may have been missed, and no other thickness was tried.", "The remaining notes are on the crystal's structure and ground state.", "r²SCAN can give a metal moments that are too large, or that the real one lacks, and can choose the wrong order.", "r²SCAN puts the magnetic metals Cr, Fe and Co too low in energy beside many of their compounds, so this crystal's energy above the hull may be too high."], "values": {"surface_energy_J_per_m2": 1.15, "work_function_eV": 3.86, "tensile_surface_stress_averaged_over_directions_N_per_m": 0.9, "outer_atoms_move_out_from_slab_middle_A": {"As": 0.27, "Co": -0.33}, "moment_within_spheres_of_topmost_atoms_μB": {"Co": 1.49}, "their_moment_within_spheres_in_the_crystal_μB": {"Co": 1.1}}, "structure": {"cell": {"a": 3.537, "b": 11.062, "c": 6.804}, "sites": [["Y", "4c", 0, 0.4643, 0.25], ["Co", "8f", 0, 0.1633, 0.0503], ["As", "4c", 0, 0.735, 0.25], ["N", "4a", 0, 0, 0]], "relaxed_in": "r²SCAN", "starting_structure": "a guess, made by putting other elements into another crystal's structure, and relaxing or resizing it with learned potentials", "slab": {"atoms": 50, "thickness_A": 12.0, "surface_cell": {"a": 5.81, "b": 9.82, "gamma": 77.3}}}, "ground_state": {"method": "r²SCAN", "program": "dft", "energy_above_hull_meV_per_atom": 83, "magnetic_order": "antiferromagnetic"}, "notes_on_the_results": {"notes": ["The cut breaks 14.4 Y–Co (3.05 to 3.13 Å), 10.8 Co–As (2.33 to 2.37 Å), 7.2 Co–Co (2.70 to 2.72 Å), 7.2 Y–N (2.49 Å), 7.2 Y–Y (3.49 to 3.54 Å) and 3.6 Y–As (3.09 Å) bonds per nm², for the two new faces together."]}, "run_times": {"this_property": ["The learned potential PET-OMat, first guess at the structure, which DFT may not use (10 atoms): 17 s on 4 vCPUs (AMD EPYC).", "The learned potential PET-OMat, screening and relaxations of candidate slabs, 3 runs (at most 96 atoms): from 34 s (1 face) to 5.8 min (14 faces) on 16 vCPUs, summing to 7.2 min.", "r²SCAN relaxation in a fixed cell, 4 runs (spin-polarised, cell with vacuum): from 1.9 min (20 atoms, 121 k-points, 9 steps) to 9.8 min (50 atoms, 28 k-points, 13 steps) on 16 vCPUs (AMD EPYC), summing to 19 min.", "r²SCAN single point, 8 runs (spin-polarised): from 45 s (10 atoms, 2,560 k-points) to 3.5 min (40 atoms, 80 k-points, cell with vacuum) on 16 vCPUs, summing to 17 min.", "Together these used 12 vCPU-hours.", "These runs were for 4 cuts of its faces together."]}}